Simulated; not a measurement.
{"formula": "Ag2Sn3Te4", "space_group": "C2/m", "property": "effective masses", "method": {"name": "r²SCAN+rVV10 without spin–orbit coupling or phonons, as the bare bands' conductivity masses, averaged over each edge's carriers at 300 K", "program": "The DFT code and BoltzTraP2 26.3.1", "known_error": "In our tests against HSE06 with spin–orbit coupling, r²SCAN's mean masses were 8% off for the electrons of 12 semiconductors and 13% off for the holes of nine, which were mostly too light."}, "notes": ["A carrier's mass is the harmonic mean over directions.", "The distance to the next band is the least at one k-point, among the states within 0.1 eV of the edge.", "Spin–orbit coupling on its heavy atoms can change the masses markedly.", "Coordinates of k are in the reciprocal axes of the conventional cell.", "The remaining notes are on the crystal's structure and ground state.", "r²SCAN+rVV10 puts Cu's and Ag's filled d levels too high, so such a compound's gap is typically 0.6 to 1.1 eV too narrow, and can close."], "structure": {"cell": {"a": 14.663, "b": 4.528, "c": 9.91, "beta": 127.74}, "sites": [["Ag", "4i", 0.3107, 0, 0.6074], ["Sn", "2a", 0, 0, 0], ["Sn", "4i", 0.3753, 0, 0.2546], ["Te", "4i", 0.0629, 0, 0.3665], ["Te", "4i", 0.3181, 0, 0.9083]], "relaxed_in": "r²SCAN+rVV10", "starting_structure": "a calculated one from the Alexandria database"}, "values": {"electron_mass_mₑ": 0.13, "electron_masses_by_direction_mₑ": {"at 13° from the normal to the bc plane": 0.18, "across that direction": 0.12}, "electron_density_of_states_mass_mₑ": 0.12, "effective_density_of_conduction_states_at_300_K_per_cm3": 1.1e+18, "conduction_bottom_at": "zone-boundary point k = (0, 0, 0.5)", "distance_to_the_next_conduction_band_eV": 0.8, "hole_mass_mₑ": 0.18, "hole_masses_by_direction_mₑ": {"along b": 0.14, "at 2° from the normal to the bc plane": 0.21, "at 2° from c": 0.22}, "hole_density_of_states_mass_mₑ": 0.33, "effective_density_of_valence_states_at_300_K_per_cm3": 4.8e+18, "valence_top_at": "zone-boundary point k = (1, 0, −0.5)", "distance_to_the_next_valence_band_eV": 0.36}, "ground_state": {"method": "r²SCAN+rVV10", "program": "dft", "energy_above_hull_meV_per_atom": 41, "magnetic_order": "none"}, "run_times": {"this_property": ["r²SCAN+rVV10 single point with band energies, 6 runs (9 atoms, 108 k-points): from 10 s (bands at 64 k-points) to 23 s (bands at 270 k-points) on 16 vCPUs (AMD EPYC), summing to 98 s.", "BoltzTraP2, band interpolation and Boltzmann transport (9 atoms, 4 bands, 631 irreducible k-points): 37 s on 4 vCPUs (AMD EPYC).", "Together these used 29 vCPU-minutes."]}}